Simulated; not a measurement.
{"formula": "MgHgTe2", "space_group": "Pmn2_1", "property": "refractive index and optical absorption", "method": {"name": "r²SCAN+rVV10 by independent particles, moved to HSE06's gap, without excitons, local fields, phonons or spin–orbit coupling", "program": "dft", "known_error": "In our tests on 54 crystals with direct gaps over 1.2 eV, it missed the refractive index measured below the gap by 3% on average, while Abbe numbers were about a quarter too high, and absorption near the edge was often only half the measured."}, "notes": ["If p, d or f levels of Hg and Te form a band edge, spin–orbit coupling mixes them, which can shrink the spread between polarisations.", "The onsets share the error of HSE06's gap. In our tests on 150 semiconductors to which it gave 1 to 4 eV, HSE06 missed the measured gap by 0.3 eV on average, and was up to about 1 eV too narrow in ionic ones.", "The remaining notes are on the crystal's structure and ground state.", "Without spin–orbit coupling, a narrow gap in r²SCAN+rVV10 of a compound of Sb, Te, Hg or Tl can be too wide as well as too narrow.", "With spin–orbit coupling a gap in r²SCAN+rVV10 is usually too narrow, so it needn't be nearer the real one than the gap without."], "caution": "Some of these results are doubtful; see the notes after them.", "values": {"refractive_index_at_long_wavelengths": 2.76, "electronic_permittivity": 7.63, "refractive_index_at_589_nm": 3.3, "refractive_index_at_589_nm_by_polarisation": {"along a": 3.55, "along b": 3.15, "along c": 3.19}, "birefringence_at_long_wavelengths": 0.069, "birefringence_at_589_nm": 0.403, "abbe_number": null, "onset_of_direct_absorption_at_1_per_μm_eV": 1.46, "onset_above_band_gap_eV": 0.11, "onset_of_direct_absorption_at_10_per_μm_eV": 2.14, "direct_absorption_at_589_nm_per_μm": 8.4, "efficiency_of_an_ideal_solar_cell_0.5_μm_thick_by_direct_absorption_percent": 29.9}, "structure": {"cell": {"a": 4.598, "b": 9.135, "c": 6.483}, "sites": [["Mg", "2a", 0, 0.1231, 0], ["Hg", "2a", 0, 0.6255, 0.0043], ["Te", "2a", 0, 0.3714, 0.2505], ["Te", "2a", 0, 0.8793, 0.2586]], "relaxed_in": "r²SCAN+rVV10", "starting_structure": "a calculated one from the Alexandria database"}, "ground_state": {"method": "r²SCAN+rVV10", "program": "dft", "energy_above_hull_meV_per_atom": 12, "magnetic_order": "none"}, "notes_on_the_results": {"notes": ["Every transition is moved up by 0.37 eV, which makes the least direct gap 1.37 eV, as in HSE06. That is also its band gap, to within 0.02 eV.", "The transition across r²SCAN+rVV10's least direct gap, at Γ, is allowed: its Kane energy 2|p|²/m is 3.63 eV, as a mean over polarisations (11 along a, 0.00 along b and 0.00 along c). Another strong transition lies only 0.12 eV higher, and isn't counted.", "Some polarisation reaches 1 per μm at 1.39 eV, and at 1.54 eV all of them do, a spread of 0.15 eV. By axis, it is first reached at 1.39 eV along a, 1.50 eV along b and 1.54 eV along c.", "Up to 8 eV, the mean ε₂, smoothed, has peaks of 7.6 at 3.2 eV, 12 at 5.5 eV and 9.4 at 6.4 eV.", "Light of 589 nm lies above the direct gap, so the index there is the real part of a complex one, which we haven't tested and which can change fast with the wavelength. The mean index doesn't rise from 656 nm to 486, where it is 3.17 and 3.16, so it has no Abbe number.", "Sunlight (AM1.5G) offers 34.8 mA/cm² above the band gap of 1.35 eV, of which a film 500 nm thick on a mirror, with no reflection at its front, absorbs 30.9. With only the radiative loss of a perfect absorber with that gap, a film's efficiency would be 29.9%.", "Spin–orbit coupling, which is left out, narrows the least direct gap by 0.24 eV, and may move the onsets by as much. The absorption at 589 nm could then be much stronger."]}, "run_times": {"this_property": ["HSE06 single point with band energies (8 atoms, 72 k-points, bands at 3 k-points): 44 s on 16 vCPUs (AMD EPYC).", "r²SCAN+rVV10 single point with independent-particle optics, 2 runs (8 atoms, 120 k-points): 32 s (1 k-point for the optics, 14 empty bands) and 6.9 min (48 empty bands) on 4 vCPUs (AMD EPYC).", "Together these used 41 vCPU-minutes."]}}